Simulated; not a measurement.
{"formula": "Li6UTi2N6", "space_group": "P-31m", "property": "Bader charges", "method": {"name": "r²SCAN, with Bader's analysis of the density", "program": "our DFT code", "known_error": "In our tests on over 100 crystals, our DFT code's and VASP's mean charges of an element differed by 0.01 e in the median, and by about 0.3 e at most, in perchlorates, where our DFT code's match a calculation with all the electrons."}, "notes": ["A Bader charge is not an oxidation state: in a salt it's usually smaller, and in an alloy it also counts how the atoms share the space.", "Our own script averages the atoms' charges, and gives any maximum of the density on a bond between two like atoms of a non-metal or metalloid to those atoms.", "Electrons between the atoms, as in an electride, count as an atom's unless the density has a maximum there.", "The values leave out spin–orbit coupling.", "The remaining notes are on the crystal's structure and ground state.", "A partly filled 5f shell has several states in r²SCAN, and a calculation can end in one that is up to 0.1 eV per atom above the lowest, with another gap and another ranking of the magnetic orders. In our tests, r²SCAN's volumes for metals with moments on uranium ran from 4% too small to 7% too large. In our tests against measurement, r²SCAN bound U₂N₃ too strongly, by 0.12 to 0.15 eV per atom, though it had UN's formation energy right.", "DFT can miss strong correlation in the 5f bands of uranium, so the real states at the Fermi level may be quite different.", "r²SCAN can give a metal moments that are too large, or that the real one lacks, and can choose the wrong order."], "caution": "The crystal's structure or ground state is in some doubt; see the notes after the results.", "values": {"mean_charges_e": {"Li": 0.85, "U": 2.26, "Ti": 1.93, "N": -1.87}, "mean_basin_volumes_Å3": {"Li": 2.9, "U": 15.2, "Ti": 8.3, "N": 16.0}}, "structure": {"cell": {"a": 5.572, "c": 5.399}, "sites": [["Li", "6k", 0.3397, 0, 0.3788], ["U", "1a", 0, 0, 0], ["Ti", "2c", "1/3", "2/3", 0], ["N", "6k", 0.3393, 0, 0.7816]], "relaxed_in": "r²SCAN", "starting_structure": "a calculated one, made by putting other elements into a structure from the Materials Project or the Crystallography Open Database and relaxing it with the learned potential PET-OMat"}, "ground_state": {"method": "r²SCAN", "program": "our DFT code", "energy_above_hull_meV_per_atom": 67, "magnetic_order": "antiferromagnetic"}, "notes_on_the_results": {"notes": ["The remaining notes are on the crystal's structure and ground state.", "The ground state's moments on uranium are the spins alone, without the orbital moments that spin–orbit coupling brings. The real moments on uranium, and their order, may be quite different, and in many such metals they vanish.", "The Ti ions lie on a symmetry axis and, by a rough count from the net moment, may have their d level partly filled, and no run started from a Jahn–Teller distortion that alternates from ion to ion. So r²SCAN could have missed a gap that needs such a distortion, or an order of the orbitals or charges.", "The ground state's bands, in r²SCAN, touch or overlap only slightly, and that functional can close a real gap.", "Spin–orbit coupling takes the ground state's density of states at the Fermi level from 0.15 to 0.20 per eV per atom."]}, "run_times": {"this_property": ["Our DFT code, r²SCAN single point with Bader charges (30 atoms, 384 k-points, spin-polarised): 62 s on 16 vCPUs (Intel Xeon)."]}}